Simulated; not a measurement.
{"formula": "ScRuRhSi", "space_group": "F-43m", "property": "optical response and colour of a metal", "method": {"name": "r²SCAN", "program": "dft", "known_error": "In our tests on 21 metals, its reflectance near 633 nm missed the measured one by 4 percentage points in the median, but by 19 to 28 in copper, TiN and AuAl₂, and in an earlier test by 38 in VN."}, "notes": ["The spectrum is that of independent particles, without local fields or spin–orbit coupling. The free electrons' damping isn't calculated, but taken as 0.1 eV. The transitions between bands are smeared by 0.1 eV, and their lifetimes, which would smooth peaks and dips, are left out.", "A reflectance is a flat surface's at normal incidence, and the colour is that of its mirror reflection in daylight. They and ε are means over polarisations. The film is free-standing and has that mean ε, and the sunlight is AM1.5G. The sphere is far smaller than the wavelength, and a value for a range is a mean over photon energy. The dip is the lowest clear local minimum from 390 to 750 nm, and its place is only rough.", "The lowest plasmon is taken as the first energy at which ε₁ rises through zero with an ε₂ under 2, or under 5 if that zero is sharp. The strongest peak of energy loss can lie far higher. Over 8 eV ε₁ often grazes zero, so the plasmon can be many eV wide, and another zero could have counted. Its energy hasn't been tested against measurement."], "values": {"unscreened_plasma_energy_of_free_electrons_eV": 1.52, "lowest_plasmon_eV": 16.82, "interband_onset_eV": null, "reflectance_percent": {"450 nm": 40, "550 nm": 51, "633 nm": 51, "650 nm": 51}, "permittivity_at_633_nm": {"ε1": 8.7, "ε2": 22}, "dip_in_reflectance": {"wavelength_nm": 480, "reflectance_percent": 37}, "interband_ε2": {"0.5 eV": 24, "0.75 eV": 19, "1 eV": 26, "1.25 eV": 27, "1.5 eV": 25, "2 eV": 22, "3 eV": 12, "5 eV": 20}, "colour_CIELAB": {"L*": 75, "a*": 0, "b*": 11, "C*": 11}, "sunlight_absorbed_by_an_opaque_piece_percent": 50, "daylight_through_a_10_nm_film_percent": 24, "absorption_of_a_small_sphere_in_water_um2_per_um3": {"400 to 700 nm": 11, "700 to 1350 nm": 3.5}, "mean_interband_ε2_from_800_to_2500_nm": 24}, "structure": {"cell": {"a": 6.08}, "sites": [["Sc", "4a", 0, 0, 0], ["Ru", "4c", 0.25, 0.25, 0.25], ["Rh", "4d", 0.75, 0.75, 0.75], ["Si", "4b", 0.5, 0.5, 0.5]], "relaxed_in": "r²SCAN", "starting_structure": "a calculated one from the Open Quantum Materials Database"}, "ground_state": {"method": "r²SCAN", "program": "dft", "energy_above_hull_meV_per_atom": 0, "magnetic_order": "none"}, "notes_on_the_results": {"notes": ["The mean ε₁ first rises through zero at 0.17 eV, but with an ε₂ of 55 that is too damped to count as a plasmon. The lowest zero that is sharp, or has little loss, is the plasmon at 16.82 eV.", "Up to 8 eV, the mean ε₂ of the transitions between bands has local peaks of 29 at 1.2 eV, 20 at 3.8 eV and 24 at 4.8 eV. It is already over 1 at 0.3 eV, the lowest energy that is looked at, so no onset is given. A clear window, in which it stays under 1 just above the plasmon, is looked for only where the plasmon lies under 5 eV.", "Between 0.5 and 5 eV, a small sphere of it in water absorbs with its most prominent peak at 4.08 eV, where its cross-section for each volume is 24 μm² per μm³ and ε is 3.7 + 15i. The sphere's plasmon needs ε₁ near −3.5 and a small ε₂."]}, "run_times": {"this_property": ["r²SCAN single point with independent-particle optics (4 atoms, 1,024 k-points, 59 bands, k·p interpolation between the k-points): 28 s on 4 vCPUs (AMD EPYC)."]}}